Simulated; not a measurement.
{"material": "amorphous Cu₅₃Ni₃₃Si₁₄", "family": "amorphous metals", "design": {"base": "Cu", "second": "Si", "second_percent": 14, "third": "Ni", "third_percent": 33, "fourth": null, "fourth_percent": 0}, "nominal_atomic_percent": {"Cu": 53.0, "Ni": 33.0, "Si": 14.0}, "method": "One cell of this glass, which learned potentials quenched from the melt and DFT then relaxed. One cell's values scatter about the glass's. So fast a quench leaves more disorder than a real glass has, and the composition may really crystallise or unmix. VASP then calculated the cells in r²SCAN at one k-point, without spin. A cell counts as relaxed if no force is over 0.15 eV/Å. For the moduli, our DFT code relaxed the atoms of this cell further, to a tolerance of 0.01 eV/Å, in r²SCAN at one k-point, at VASP's volume and with spin treated as in VASP. No atom moved by more than 0.03 Å. Our DFT code then relaxed the atoms again under each of six strains, at ±1%. A cell gives no moduli if an atom then moves by over 0.15 Å. One k-point is coarse for a metal, so a finer mesh could move the moduli either way. The moduli are Voigt's averages, an upper bound. Neighbours are counted within the mean of their solid-angle shells, and their means are over the atoms. The mean bond length averages each kind of bond's median. The formation energy is from the elements' crystals and molecules, whose runs had their own cutoff and k-meshes, with no correction.", "check_against_measurements": {"summary": "Against measurements on amorphous metals, this method's mean error, and its root-mean-square error in a change, were: density 3% high and 9% (31 cases); Young's modulus 9% low and 17% (58 cases, and 2 with no value). Over amorphous materials of all sorts, they were 1% high and 2% for 50 bond lengths, and 1% high and 13% for 53 coordination numbers. No formation energy or thermal conductivity was compared. Magnetisations were compared almost only for alloys rich in Fe, Co and Ni. The spins start parallel, so a dilute alloy can keep a moment here and really be no ferromagnet, as Co₄₅Y₅₅ did, with 0.12 T. Moduli for which DFT relaxed the atoms under strain, as here, weren't compared with measurements. In those that were, a learned potential proposed how the atoms shift, which relaxes them less fully, and so gives stiffer values. So this record's method is probably further below measured moduli, on average, than that comparison shows.", "properties": {"density": {"bar": "missed, with an error in a change of 9%, against a bar of 5.5% and 80% for predicting no change", "least_change_taken_as_resolved": "10%"}, "Young's modulus": {"bar": "unchecked", "least_change_taken_as_resolved": "22%"}}}, "caution": "Some of these results are doubtful; see the notes after them.", "atoms_in_the_cell": {"Cu": 52, "Ni": 32, "Si": 14}, "density_g_per_cm3": 8.291, "youngs_modulus_gpa": 89.452, "mean_coordination": 12.122, "mean_bond_length_angstrom": 2.515, "formation_energy_ev_per_atom": -0.073, "bulk_modulus_gpa": 171.008, "shear_modulus_gpa": 31.657, "failures": [], "structure_from_the_learned_potential": {"cubic_cell_side_angstrom": 10.482, "positions_angstrom": {"Cu": [[7.36, 4.729, 9.66], [7.085, 6.319, 7.654], [9.468, 1.723, 3.893], [1.642, 1.985, 10.074], [6.231, 2.843, 4.972], [9.88, 1.922, 8.427], [8.503, 9.289, 10.215], [2.14, 2.187, 2.211], [5.241, 3.569, 10.144], [0.043, 8.307, 0.702], [3.978, 2.045, 8.616], [9.14, 10.027, 5.22], [8.5, 3.894, 4.634], [8.087, 5.3, 1.53], [7.976, 3.912, 7.203], [0.175, 1.305, 6.08], [6.334, 8.094, 0.395], [7.194, 0.785, 3.875], [10.261, 3.828, 6.48], [1.07, 2.908, 4.502], [10.396, 1.759, 1.51], [8.044, 2.804, 2.27], [5.855, 0.243, 9.694], [0.646, 3.95, 9.028], [1.222, 4.033, 0.888], [8.62, 8.22, 7.163], [8.49, 1.119, 0.181], [9.254, 3.476, 0.092], [3.908, 1.623, 0.625], [10.41, 9.796, 7.422], [4.664, 7.034, 4.643], [9.464, 10.069, 2.322], [3.414, 4.879, 0.391], [1.828, 10.425, 1.249], [4.516, 3.427, 2.16], [4.064, 2.933, 6.359], [8.216, 6.993, 9.842], [6.737, 9.841, 6.197], [7.241, 2.333, 8.99], [6.45, 5.245, 5.591], [5.672, 3.996, 7.811], [10.103, 4.047, 2.659], [6.282, 1.872, 1.022], [8.21, 1.708, 6.145], [9.404, 5.495, 8.412], [8.159, 0.151, 8.146], [3.468, 2.368, 4.119], [0.281, 10.328, 9.797], [4.393, 4.558, 4.482], [6.692, 8.656, 8.515], [6.977, 10.065, 1.643], [6.442, 4.599, 3.148]], "Ni": [[6.331, 7.084, 2.729], [2.125, 6.766, 3.919], [4.085, 7.276, 0.527], [3.187, 4.437, 8.454], [3.163, 6.935, 8.457], [2.654, 7.195, 6.116], [2.143, 8.405, 10.16], [2.319, 9.096, 7.622], [5.411, 9.23, 3.695], [4.952, 0.735, 5.165], [9.715, 7.815, 4.337], [4.132, 5.897, 2.546], [1.326, 9.204, 5.231], [1.806, 2.849, 7.243], [4.552, 10.281, 7.508], [1.171, 5.696, 7.422], [10.134, 5.862, 0.378], [3.111, 10.279, 3.49], [2.223, 4.513, 3.078], [5.28, 6.071, 9.214], [5.026, 7.803, 6.972], [0.237, 5.41, 4.58], [8.939, 6.008, 6.06], [4.401, 9.72, 1.21], [2.565, 0.815, 5.827], [1.139, 8.7, 2.833], [8.579, 7.712, 1.899], [0.149, 7.702, 8.755], [2.351, 4.691, 5.633], [3.088, 10.472, 9.593], [7.045, 7.612, 5.327], [1.934, 6.563, 1.438]], "Si": [[1.583, 6.051, 9.706], [5.756, 5.65, 0.939], [5.003, 0.935, 2.794], [0.936, 0.427, 3.718], [3.715, 9.219, 5.565], [4.418, 8.665, 9.233], [3.457, 8.136, 2.585], [8.174, 6.178, 3.875], [0.345, 7.498, 6.372], [0.041, 6.541, 2.583], [4.209, 5.62, 6.786], [5.969, 1.541, 7.116], [7.696, 8.895, 3.622], [1.763, 0.786, 7.973]]}}, "structure_relaxed_by_dft": {"cubic_cell_side_angstrom": 10.375, "positions_angstrom": {"Cu": [[7.241, 4.706, 9.58], [6.984, 6.229, 7.544], [9.385, 1.682, 3.863], [1.704, 2.004, 9.92], [6.152, 2.764, 4.801], [9.692, 1.936, 8.315], [8.403, 9.201, 10.086], [2.071, 2.177, 2.208], [5.143, 3.588, 10.041], [0.053, 8.261, 0.648], [4.014, 2.034, 8.567], [9.046, 9.847, 5.221], [8.39, 3.815, 4.576], [8.007, 5.233, 1.505], [7.85, 3.816, 7.12], [0.179, 1.223, 6.037], [6.274, 8.013, 0.378], [7.152, 0.708, 3.874], [10.108, 3.704, 6.402], [1.099, 2.839, 4.494], [10.286, 1.724, 1.425], [7.92, 2.674, 2.267], [5.814, 0.173, 9.585], [0.62, 3.88, 8.93], [1.186, 3.992, 0.874], [8.543, 8.1, 7.096], [8.364, 1.109, 0.17], [9.116, 3.441, 0.086], [3.832, 1.601, 0.669], [10.324, 9.662, 7.434], [4.622, 6.932, 4.604], [9.356, 9.983, 2.265], [3.336, 4.875, 0.38], [1.839, 10.283, 1.216], [4.443, 3.434, 2.11], [4.023, 2.846, 6.275], [8.175, 6.94, 9.702], [6.648, 9.7, 6.115], [7.098, 2.314, 8.935], [6.382, 5.142, 5.522], [5.578, 3.976, 7.724], [9.969, 3.934, 2.621], [6.182, 1.86, 0.943], [8.13, 1.651, 6.059], [9.262, 5.353, 8.331], [8.044, 0.139, 8.038], [3.457, 2.329, 4.039], [0.198, 0.01, 9.769], [4.352, 4.495, 4.417], [6.624, 8.534, 8.399], [6.896, 9.974, 1.625], [6.375, 4.548, 3.084]], "Ni": [[6.263, 7.012, 2.688], [2.018, 6.733, 3.851], [4.033, 7.249, 0.549], [3.136, 4.378, 8.351], [3.066, 6.833, 8.312], [2.608, 7.097, 6.016], [2.108, 8.298, 9.97], [2.32, 8.986, 7.501], [5.355, 9.085, 3.677], [4.906, 0.697, 5.097], [9.623, 7.683, 4.281], [4.021, 5.875, 2.528], [1.301, 9.108, 5.172], [1.782, 2.816, 7.156], [4.464, 10.22, 7.404], [1.097, 5.567, 7.286], [10.029, 5.807, 0.353], [3.097, 10.202, 3.421], [2.15, 4.494, 3.047], [5.205, 6.088, 9.11], [4.958, 7.762, 6.888], [0.234, 5.292, 4.534], [8.877, 5.905, 6.012], [4.393, 9.629, 1.218], [2.537, 0.8, 5.74], [1.06, 8.648, 2.802], [8.516, 7.617, 1.849], [0.126, 7.526, 8.652], [2.349, 4.64, 5.551], [3.118, 10.344, 9.507], [6.984, 7.493, 5.257], [1.876, 6.595, 1.385]], "Si": [[1.556, 5.932, 9.573], [5.65, 5.601, 0.941], [5.023, 0.942, 2.776], [0.946, 0.45, 3.684], [3.676, 9.108, 5.462], [4.376, 8.531, 9.092], [3.378, 8.091, 2.57], [8.091, 6.063, 3.833], [0.348, 7.414, 6.307], [0.019, 6.39, 2.538], [4.202, 5.574, 6.705], [5.946, 1.537, 7.021], [7.64, 8.776, 3.563], [1.813, 0.762, 7.897]]}}, "notes_on_the_results": {"known_limit": "A later test found that the cells of amorphous Cu₅₃Ni₃₃Si₁₄ have partly unmixed. On average, Cu is 73% of the atoms in a cell's richer half and 35% in the other, where a random mix would give about 61% and 45%. The means over the cells may therefore depend on their size, and needn't be a uniform film's."}, "run_times": ["tight r²SCAN relaxation in our DFT code, 6 runs (98 to 102 atoms): 23 to 74 s each on 16 vCPUs (AMD EPYC, Intel Xeon).", "r²SCAN relaxations in our DFT code at a strain of each sign, 26 runs (98 to 102 atoms): 39 to 130 s each on 16 vCPUs (AMD EPYC, Intel Xeon)."]}